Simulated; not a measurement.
{"formula": "ZnPSeS2", "space_group": "C2/m", "property": "orbital make-up of the electronic states", "method": {"name": "r²SCAN+rVV10, with Löwdin's projections of the states", "program": "our DFT code", "known_error": "In our tests on 61 crystals, our DFT code and VASP agreed within 0.05 eV on a centre and 1 point on a share nine times in ten, but another choice of orbitals often changes a share by 10 to 60% of itself, and typically moves a centre by 0.1 eV, or by 0.3 for an early metal's d and 0.7 for a metal's p."}, "notes": ["Our DFT code projects the states on free atoms' orbitals, made orthogonal by Löwdin's method, and our own script averages over energy, so counts and shares are approximate.", "A shell's centre is the mean energy of the middle 80% of its filled states, over all its element's atoms, and its marks are the means around their 10% and 90% points. Its count includes its share of the bonds, so a formally empty shell has one too.", "In our tests against measurement (in arXiv:1505.05245 and arXiv:2007.11150), r²SCAN put the d states of Zn and Cd 1.6 to 3.2 eV too high.", "Energies are from the valence-band top, and states are counted down to −17 eV. A shell may have gaps between its marks, so its centre is a mean and needn't be a level. Weight in a distant band can pull a mark far out, and the centre too.", "The shares of the highest filled and the lowest empty state are means over any states that are degenerate with them. Those within 0.3 eV can differ, since a flatter band nearby can outweigh that state.", "These states are calculated without spin–orbit coupling, which would split Se 4p.", "The remaining notes are on the crystal's structure and ground state.", "The gap in r²SCAN+rVV10 is typically 20 to 30% too narrow, by our tests."], "caution": "Some of these results are doubtful; see the notes after them.", "values": {"filled_shells": {"Zn 3d": {"electrons_per_atom": 10.0, "centre_eV": -6.47, "lower_mark_eV": -6.7, "upper_mark_eV": -5.9}, "P 3p": {"electrons_per_atom": 3.0, "centre_eV": null, "lower_mark_eV": null, "upper_mark_eV": -2.7}, "Se 4p": {"electrons_per_atom": 4.6, "centre_eV": -2.49, "lower_mark_eV": -6.2, "upper_mark_eV": -0.5}, "S 3p": {"electrons_per_atom": 4.7, "centre_eV": -2.99, "lower_mark_eV": -6.7, "upper_mark_eV": -0.8}}, "shares_within_0.3_eV_of_the_valence_band_top_percent": {"S 3p": 53, "Se 4p": 42, "Zn 3d": 3, "the rest": 2}, "shares_within_0.3_eV_of_the_conduction_band_bottom_percent": {"Se 4p": 22, "P 3p": 11, "S 3p": 10, "the rest": 56}, "shares_of_the_highest_filled_state_percent": {"S 3p": 56, "Se 4p": 40, "Zn 3d": 3, "the rest": 1}, "shares_of_the_lowest_empty_state_percent": {"S 3p": 9, "Se 4p": 9, "P 3p": 8, "the rest": 74}}, "structure": {"cell": {"a": 6.109, "b": 10.396, "c": 6.917, "beta": 106.89}, "sites": [["Zn", "4g", 0, 0.1693, 0], ["P", "4i", 0.4376, 0, 0.8336], ["Se", "4i", 0.2464, 0, 0.2564], ["S", "8j", 0.2442, 0.3345, 0.2394]], "relaxed_in": "r²SCAN+rVV10", "starting_structure": "a calculated one, made by putting other elements into a structure from the Materials Project or the Crystallography Open Database and relaxing it with the learned potential PET-OMat"}, "ground_state": {"method": "r²SCAN+rVV10", "program": "our DFT code", "energy_above_hull_meV_per_atom": 5, "magnetic_order": "none"}, "notes_on_the_results": {"notes": ["Part of P 3p lies far down, among the s bands, which pull its lower mark down to −13.6 eV, and can pull its centre too, which comes out at −7.27 eV, so neither is given as a value.", "The rest of the states lies in shells that aren't named, such as most elements' outer s, or in no orbital, as between the atoms. At the conduction-band bottom it is so large that the named shells are a poor description. Most metals' empty p shells aren't projected on, so their neighbours' counts and shares take in part of that weight."]}, "run_times": {"this_property": ["Our DFT code, r²SCAN+rVV10 single point with density of states (10 atoms, 100 k-points, 1,089-point k-mesh for the density of states): 23 s on 16 vCPUs (AMD EPYC)."]}}